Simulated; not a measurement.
{"formula": "Ca5Pb9MnSi9O33", "space_group": "P-6", "property": "lattice thermal conductivity", "of": {"temperature_K": 300}, "method": {"name": "the phonons' Boltzmann equation with three-phonon, four-phonon and isotope scattering but none by spins, and wave-like tunnelling between branches, on forces from r²SCAN+U", "program": "The DFT code, phono3py 4.13 and FourPhonon 1.3, with our own scripts for the force constants", "known_error": "In our tests near 300 K, some in PBEsol, crystals that were too anharmonic for this method or had imaginary modes came out at 0.3 to 4 times the measured value."}, "notes": ["The crystal is taken as perfectly ordered, and any mixing of its elements on one kind of site, as in a solid solution, would usually lower the conductivity, and greatly if their masses differ widely.", "The forces are those of the ferromagnetic state that was calculated, at 0 K. Heat that the spins carry is left out, and so is their scattering of phonons. That scattering would lower the lattice's part, above all where the spins are disordered. In our test at 300 K, MnF₂, MnO and MnTe, and NiO and Fe₂O₃ with a U, came out at 0.7 to 1.4 times their measured conductivities, but Cr₂O₃ at 3.4 times.", "An element's sites are numbered in the order in which the structure lists them.", "Wavevectors q are in the reciprocal axes of the conventional cell.", "The vibrations are calculated without spin–orbit coupling, which can shift them with such heavy atoms.", "The remaining notes are on the crystal's structure and ground state.", "In our tests on oxides of divalent Mn or Ni, the gap in r²SCAN with a U was mostly too narrow, by up to 1.8 eV.", "With spin–orbit coupling a gap in r²SCAN+U is usually too narrow, so it needn't be nearer the real one than the gap without.", "r²SCAN+U can choose the wrong magnetic order, or give one to a crystal that really has none."], "caution": "Some of these results are doubtful; see the notes after them.", "structure": {"cell": {"a": 9.834, "c": 10.154}, "sites": [["Ca", "1a", 0, 0, 0], ["Ca", "2g", 0, 0, 0.3387], ["Ca", "2h", "1/3", "2/3", 0.3217], ["Pb", "3k", 0.4159, 0.07, 0.5], ["Pb", "6l", 0.3984, 0.3324, 0.1768], ["Mn", "1c", "1/3", "2/3", 0], ["Si", "3k", 0.0771, 0.7191, 0.5], ["Si", "6l", 0.0505, 0.3115, 0.1487], ["O", "3j", 0.2921, 0.0352, 0], ["O", "3k", 0.0092, 0.8361, 0.5], ["O", "3k", 0.1914, 0.4609, 0.5], ["O", "6l", 0.02, 0.5974, 0.3746], ["O", "6l", 0.0699, 0.87, 0.1687], ["O", "6l", 0.1805, 0.4932, 0.151], ["O", "6l", 0.3511, 0.0912, 0.2545]], "relaxed_in": "r²SCAN+U (U = 1.7 eV on Mn)", "starting_structure": "a calculated one from the Materials Project"}, "values": {"conductivity_W_per_m_K": null}, "ground_state": {"method": "r²SCAN+U", "program": "dft", "energy_above_hull_meV_per_atom": 0, "magnetic_order": "ferromagnetic", "kind_of_order_is_decided_in_this_method": false}, "notes_on_the_results": {"notes": ["The conductivity isn't settled, since the calculation gives its phonons a mean width of 8.3% of their frequencies, which is too wide for the method, whose limit is 8%. That width may be the method's error, since the crystal has stiff bonds, with phonons up to 1073 cm⁻¹, and where such bonds swing, as in a molecular ion, this method can overstate four-phonon scattering. Without four-phonon scattering, whose calculated rates are unsure once they are so high, the mean width would be 5.2%. The fitted force constants give no imaginary phonon.", "The solution itself came to 0.68 W/(m K), as a mean over directions. That and the figures below may be far off, and count as no values. In our tests, crystals that were too anharmonic mostly came out at 0.4 to 0.9 times their measured conductivities, but CuI at 4 times. The force constants were fitted to the forces in 48 randomly displaced supercells, with Born charges found by perturbation theory with PBEsol+U, on the crystal as relaxed in that, with a U of 3.9 eV on Mn.", "By direction, the solution came to 0.64 W/(m K) in the plane of a and b, and 0.77 along c.", "The heat capacity is 2.04 MJ/(m³ K). In displacements as large as classical thermal motion's, the cubic forces are 15% of the harmonic ones. The strongest bonds set that figure, which says little of a loosely held atom. Over all the modes, most of which carry little heat, the phonons' widths are on average 8.3% of their frequencies, and would be 5.2% without four-phonon scattering. Four-phonon collisions make 22% of the scattering of those that carry the heat.", "Half of the heat is carried by phonons below 26 cm⁻¹, and nine tenths below 316, in a spectrum that reaches 1073 and whose widest gap runs from 676 to 809. Half is carried by free paths of over 11 nm, in modes that hold 0.23% of the heat capacity. Half is carried by phonons that are faster than 1.8 km/s, and half by those that live longer than 4.7 ps. These medians follow whichever modes still carry the heat, so more scattering can raise them.", "By frequency, in steps of 50 cm⁻¹ from zero, the shares of the heat are 68, 11, 3, 3, 3, 2, 1, 3, 1 and 2%, with 3% above 500. By branch, counted from the lowest at each wavevector, the first 6 carry 25, 26, 13, 1, 1 and 1%, and the other 165 together 34%.", "These are the 8 modes with the largest shares of the heat on this mesh of 125 wavevectors, each with its number of equivalent wavevectors, its frequency, speed and lifetime, and their joint share: branch 2 at q = (1/5, 0, 0), ×6, 17 cm⁻¹, 1.9 km/s, 13 ps, 10.7%; branch 1 at q = (1/5, 0, 0), ×6, 17 cm⁻¹, 1.9 km/s, 12 ps, 9.5%; branch 1 at q = (1/5, 0, 1/5), ×12, 21 cm⁻¹, 1.6 km/s, 8.3 ps, 8.1%; branch 2 at q = (1/5, 0, 1/5), ×12, 25 cm⁻¹, 1.8 km/s, 5.7 ps, 7.0%; branch 3 at q = (1/5, 0, 0), ×6, 26 cm⁻¹, 2.5 km/s, 4.6 ps, 6.3%; branch 3 at q = (0, 0, 1/5), ×2, 32 cm⁻¹, 4.2 km/s, 4.8 ps, 5.5%; branch 1 at q = (0, 0, 1/5), ×2, 14 cm⁻¹, 2.0 km/s, 20 ps, 5.4%; branch 2 at q = (0, 0, 1/5), ×2, 14 cm⁻¹, 2.0 km/s, 20 ps, 5.4%. The modes nearest Γ also stand for the longer waves that the mesh misses, so their shares, and those of the lowest frequencies, depend on the mesh. The four-phonon rates are sampled at random, so the lifetime and share of a mode that is scattered mostly that way can be far off.", "It would be 11% higher without four-phonon scattering, the same with one isotope of each element, and the same by relaxation times, which treat every collision as resisting the flow. Tunnelling between modes gives 71% of it, or 0.49 W/(m K), which is left out of the shares of the heat above. Our own correction for the longest sound waves, which phono3py's mesh samples poorly, gives 6% of the conductivity. In grains of 100 nm, whose walls scatter every phonon, it is 0.66 W/(m K), or 97% as much. That includes 0.49 W/(m K) of tunnelling, which was calculated again with the walls' scattering added to the modes' widths. Of the heat in those grains, tunnelling aside, half is carried below 30 cm⁻¹ and nine tenths below 356, and the lowest three branches carry 58%. With tunnelling, the conductivity within such a grain is 0.62 W/(m K) along a, 0.62 along b and 0.74 along c. Tunnelling isn't calculated again for the mean values without four-phonon scattering and with one isotope of each element, but is held at 0.49 W/(m K).", "By the fitted force constants, the lowest optical mode at Γ is 37 cm⁻¹, moving the atoms mostly perpendicular to c, with 81% of its kinetic energy on Pb (81% on Pb2) and 14% on O; and the lowest mode of the waves that double the cell, at M, is 27 cm⁻¹, moving the atoms mostly perpendicular to c, with 68% of its kinetic energy on Pb (51% on Pb1 and 16% on Pb2) and 26% on O (13% on O2). Under 40 cm⁻¹ the fit can be off by tens of cm⁻¹, and can hide a weak instability. A mode can be low because its atoms are heavy, so these shares needn't show which atom is held most loosely.", "At 300 K its phonons are strongly damped. Heat then also shifts their frequencies, which is left out, and can change the value by a third or more. The widths and the four-phonon share may be too high, and the conductivity too low, since the crystal has stiff bonds, with phonons up to 1073 cm⁻¹, and where such bonds swing, as in a molecular ion, this method can overstate four-phonon scattering.", "A separate calculation of its harmonic spectrum, by frozen waves, found no imaginary mode at its own wavevectors.", "The remaining notes are on the crystal's structure and ground state.", "The magnetic order is undecided, since the lowest states are too close to rank with confidence. The spins lie 9.8 Å or more apart and hardly couple, so they would be paramagnetic at all but the lowest temperatures.", "The ground state's band edges weren't searched for again with spin–orbit coupling, so its gap with that may be too wide."]}, "run_times": {"this_property": ["Drawing of randomly displaced supercells: 7 s on 4 vCPUs (AMD EPYC).", "r²SCAN+U single point, 52 runs (spin-polarised): from 23 s (228 atoms, 1 k-point) to 6.7 min (285 atoms, 4 k-points) on 16 vCPUs, summing to 1.8 h.", "PBEsol+U single point, 2 runs (57 atoms, spin-polarised): 20 s (3×3×3 k-mesh) and 80 s (4×4×4 k-mesh) on 16 vCPUs (Intel Xeon).", "PBEsol+U relaxation (57 atoms, 3×3×3 k-mesh, spin-polarised, 7 steps): 80 s on 16 vCPUs (Intel Xeon).", "PBEsol+U single point with band energies, 2 runs (57 atoms, 4×4×4 k-mesh, spin-polarised): 1.9 min (bands at 37 k-points) and 4.8 min (bands at 46 k-points) on 16 vCPUs (Intel Xeon).", "PBEsol+U DFPT permittivity and Born charges with their ground state (57 atoms, 3×3×3 k-mesh, further k-points of its own for the field's response, spin-polarised): 7.3 min on 16 vCPUs (Intel Xeon).", "phono3py and FourPhonon, phonon Boltzmann transport with three-phonon scattering and randomly sampled four-phonon processes, after a fit of force constants to given forces (57 atoms, 125 three-phonon q-points): 18 min on 16 vCPUs (AMD EPYC).", "Together these used 38 vCPU-hours."]}}